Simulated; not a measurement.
{"formula": "Sr2PdAuAs2", "space_group": "P-6m2", "property": "electron–phonon coupling and superconductivity", "method": {"name": "Harmonic phonons and their coupling to the electrons by linear response in PBEsol, with spin–orbit coupling, and then the isotropic Eliashberg equations, with an assumed μ* of 0.13, the conventional value (arXiv:cond-mat/9604124), which we take at the phonons' root mean square energy", "program": "dft", "known_error": "In our tests on 11 heavy superconductors it gave 0.4 to 3.4 times the measured transition temperatures, and typically 0.8 times."}, "notes": ["The mesh of phonons stands for a supercell 13 Å wide. The electrons' smearing of 0.4 eV, with which the phonons were calculated, can hide a weak charge-density wave. For the sums over the Fermi surface, the phonons and their coupling were interpolated onto a much denser mesh.", "With an eighth of the points on the mesh for the Fermi surface, λ comes out within 1%. The full mesh's density of states is within 3% of the converged one. The phonons' own mesh wasn't refined. At q = (0.5, 0, 0) and q = (0.5, 0, 0.5) in the reciprocal axes of the cell that is given, where a distortion would double the primitive cell, the phonons are merely interpolated, so an instability there could be missed.", "A transition temperature of zero means that none was found down to 0.1 K.", "It's in PBEsol since we don't run r²SCAN's linear response with spin–orbit coupling."], "caution": "Some of these results are doubtful; see the notes after them.", "structure": {"cell": {"a": 4.375, "c": 8.783}, "sites": [["Sr", "2g", 0, 0, 0.2415], ["Pd", "1c", "1/3", "2/3", 0], ["Au", "1f", "2/3", "1/3", 0.5], ["As", "1d", "1/3", "2/3", 0.5], ["As", "1e", "2/3", "1/3", 0]], "relaxed_in": "r²SCAN", "starting_structure": "a calculated one from the Open Quantum Materials Database"}, "values": {"electron_phonon_coupling_lambda": 0.23, "lambda_by_the_element_that_moves": {"Sr": 0.06, "Pd": 0.05, "Au": 0.03, "As": 0.08}, "three_lowest_branches_share_of_lambda_percent": 16, "most_strongly_coupled_share_of_the_zone_that_gives_half_of_lambda_percent": 37, "superconducting_temperature_K": 0.0, "superconducting_temperature_at_other_mu_star_K": {"0.10": 0, "0.16": 0}, "superconducting_temperature_anisotropic_K": 0.0, "sommerfeld_coefficient_with_phonon_enhancement_mJ_per_K2_per_mol_of_formula_units": 3.9, "states_of_both_spins_at_fermi_level_per_eV_per_atom": 0.22, "plasma_energy_eV": 3.6, "root_mean_square_fermi_speed_1e6_m_per_s": 0.72, "coupling_weighted_logarithmic_mean_phonon_energy_meV": 12, "coupling_weighted_root_mean_square_phonon_energy_meV": 15, "lambda_times_mean_square_phonon_energy_meV2": 54, "phonon_energy_below_which_half_of_lambda_lies_meV": 11, "highest_phonon_energy_meV": 28}, "ground_state": {"method": "r²SCAN", "program": "dft", "energy_above_hull_meV_per_atom": 0, "magnetic_order": "none"}, "notes_on_the_results": {"notes": ["The values aren't for the structure given, but for the one to which it relaxes again in PBEsol without spin–orbit coupling, where its volume is 2.7% smaller."]}, "run_times": {"this_property": ["PBEsol single point, 2 runs (6 atoms): 8 s (81 k-points) and 20 s (864 k-points) on 4 vCPUs (Intel Xeon).", "PBEsol relaxation (6 atoms, 405 k-points, 5 steps): 22 s on 4 vCPUs (Intel Xeon).", "PBEsol+SOC DFPT electron–phonon coupling with its ground state, Boltzmann resistivity and Eliashberg equations (6 atoms, 486 k-points, 18-point q-mesh, 9,216-point fine k- and q-mesh): 26 min on 60 vCPUs (Intel Xeon).", "Together these used 26 vCPU-hours."]}}